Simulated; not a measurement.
{"material": "amorphous Zr₃₆Hf₂₆La₂₆Mg₁₂ oxide", "nominal_atomic_percent": {"Hf": 9.45, "La": 9.45, "Mg": 4.36, "O": 63.64, "Zr": 13.09}, "how_its_cells_were_made": "The learned potential PET-MAD-S 1.6 cooled 6 melts of about 100 atoms (starting temperature 4100 to 4500 K) at 90 to 300 K/ps, with its pressure corrected to DFT's, to 45% of their starting temperature, and then to 300 K in a few ps. VASP, in r²SCAN+rVV10 without spin, then relaxed each glass's atoms and volume at 0 K. Springs kept the hot anions from pairing. So fast a quench leaves more disorder than a real glass has, and the composition may really crystallise or unmix.", "cells": 6, "density": {"method": "The volume that VASP's r²SCAN+rVV10 gave after the learned potential's quench.", "known_error": "It was 4% from the measured density (root mean square) in 45 oxide glasses and dense films.", "g_per_cm3": 6.57}, "thermal_conductivity": {"method": "Calculated by the harmonic theory of Allen and Feldman, in r²SCAN+rVV10 without spin, by our plane-wave PAW DFT code. That relaxed each cell's atoms again at its volume, to 0.003 eV/Å, and found its force constants by perturbation theory, at 500 eV and Γ. They were interpolated to 4×4×4 wavevectors, with the long-ranged forces of the Born charges. A mode's diffusivity sums its couplings to the others by the heat flux, and we gave that sum's delta function a Gaussian's standard deviation of 1 to 1.1 meV, which is four spacings of the lower half of the modes. The modes have Bose–Einstein statistics, and the structure is frozen at every temperature. Anharmonicity, the long free paths of sound waves, any electrons' heat and a film's interfaces are left out.", "known_error": "It usually reads low, and it failed its check on films. For about 55 bulk oxide glasses at room temperature, it gave a median 0.8 of the measured value, and 0.65 to 1.1 for eight in ten. About a quarter of those were measured as diffusivities, which we multiplied by our own heat capacities. For 19 oxide and nitride films the median was 0.8 too, but that range was 0.5 to 1.6, and it predicted the changes between one laboratory's films no better than assuming none. In–Zn and In–Ga–Zn oxides read 0.45 to 0.75, and no oxide of Hf or Zr could be checked. Other temperatures are nearly unchecked, and the cold values can be much lower still, as Si₃N₄'s was at 100 K.", "numerical_tests": "In tests on three to fourteen oxide cells each, other k-points, a higher cutoff or HSE06 moved the value at 300 K by under 2%. Twice the atoms moved Al₂O₃'s by 2%, and SiO₂'s by −1 ± 8%. VASP's force constants, with our own sum, agreed within 3% in two cells.", "cautions": ["Some of these results are doubtful; see the notes after them."], "at_300_k_w_per_m_k": 0.835, "its_standard_error_over_the_cells": 0.01, "by_cell_at_300_k_w_per_m_k": {"1": 0.842, "2": 0.893, "3": 0.806, "4": 0.81, "5": 0.835, "6": 0.824}, "thermal_diffusivity_at_300_k_mm2_per_s": 0.348, "by_temperature_w_per_m_k": {"100 K": 0.415, "150 K": 0.578, "200 K": 0.696, "250 K": 0.778, "300 K": 0.835, "400 K": 0.904, "500 K": 0.942, "600 K": 0.964}, "notes_on_the_results": {"cautions": ["In cell 4, some interpolated modes away from Γ are imaginary, and are left out."]}}, "minimum_thermal_conductivity": {"method": "Cahill and Pohl's formula, for comparison, with the speeds of sound from Voigt's averages of VASP's r²SCAN+rVV10 elastic constants. For those a learned potential proposed how the ions follow a strain.", "known_error": "For about 75 oxides and nitrides, the value at 300 K was a median 1.0 times the measured one, and 0.7 to 1.6 for eight in ten. Such cells' Young's moduli average about a fifth under the measured ones, so the speeds are probably a tenth low.", "longitudinal_and_transverse_speeds_km_per_s": [5.07, 2.63], "at_300_k_w_per_m_k": 0.91, "at_high_temperature_w_per_m_k": 1.0}, "thermodynamics": {"method": "Our harmonic sums over the same r²SCAN+rVV10 modes of our DFT code, at constant volume.", "known_error": "They weren't checked against measurements. They leave out anharmonicity, expansion, the glass transition and the configurational entropy.", "heat_capacity_j_per_g_k": {"100 K": 0.155, "150 K": 0.233, "200 K": 0.293, "250 K": 0.335, "300 K": 0.366, "400 K": 0.403, "500 K": 0.424, "600 K": 0.437}, "vibrational_entropy_at_300_k_j_per_k_and_mole_of_atoms": 21.0, "zero_point_energy_mev_per_atom": 63.4}, "vibrations": {"method": "Our sums over the same harmonic r²SCAN+rVV10 modes and Allen–Feldman diffusivities of our DFT code, with the cells pooled. A participation ratio is 1 where all atoms share a mode's energy equally.", "known_error": "They weren't checked against measurements. In four cells of various glasses, VASP's wavenumbers agreed within about 5 cm⁻¹ (root mean square). So small a cell describes the lowest band poorly, and overstates a localised mode's participation ratio.", "columns": ["per cent of the modes", "their mean diffusivity in mm²/s", "per cent of the conductivity at 300 K", "their mean participation ratio at Γ", "per cent of the infrared intensity at Γ, by the Born charges of every cell"], "by_wavenumber_per_cm": {"0 to 50": [1.8, 0.893, 5.9, 0.18, 0.2], "50 to 100": [8.2, 0.487, 14.6, 0.22, 1.3], "100 to 150": [10.0, 0.398, 14.3, 0.27, 2.7], "150 to 200": [9.2, 0.35, 11.1, 0.36, 4.1], "200 to 250": [8.8, 0.305, 9.0, 0.41, 7.2], "250 to 300": [8.5, 0.304, 8.3, 0.39, 11.8], "300 to 350": [8.2, 0.312, 7.8, 0.38, 15.5], "350 to 400": [7.6, 0.315, 6.8, 0.37, 17.2], "400 to 450": [7.4, 0.302, 5.9, 0.35, 12.1], "450 to 500": [7.4, 0.287, 5.2, 0.33, 10.2], "500 to 550": [6.3, 0.291, 4.1, 0.31, 6.6], "550 to 600": [5.1, 0.281, 2.9, 0.28, 4.8], "600 to 650": [3.4, 0.274, 1.7, 0.26, 2.4], "650 to 700": [3.2, 0.261, 1.4, 0.23, 1.9], "700 to 750": [2.9, 0.188, 0.8, 0.17, 1.2], "750 to 800": [1.7, 0.089, 0.2, 0.08, 0.7], "800 to 850": [0.1, 0.013, 0.0, 0.02, 0.1]}}, "dielectric_response": {"method": "Perturbation theory in r²SCAN+rVV10 by our DFT code, on a shifted 2×2×2 mesh, with the ions' part from the harmonic modes at Γ. One soft mode can dominate that part in a cell, so these are medians over every cell.", "known_error": "These weren't themselves checked against measurements. In 356 oxide cells both constants were a median 2% above those of a method in VASP, whose static constant erred by about 25% against measured oxides. That one was 1.6 to 1.8 times too high for five of nine films with much La or Zr, and only 0.4 to 0.6 of the four highest measured constants, those of Nb₂O₅, SrTa₂O₆, LaLuO₃ and a bismuth borate.", "electronic_dielectric_constant": 4.3, "static_dielectric_constant": 22.7, "mean_born_charges_e": {"Hf": 4.84, "La": 4.24, "Mg": 2.13, "O": -2.51, "Zr": 4.94}}, "notes_on_the_results": {"remarks": ["1 of the 6 melts showed Bragg peaks at first, and ended amorphous only when cooled again, faster."]}, "run_times": ["r²SCAN+rVV10 relaxation, perturbation theory with a field and Allen–Feldman sums in our DFT code, 6 runs (97 to 102 atoms): 675 to 814 s each on 16 vCPUs (AMD EPYC)."]}